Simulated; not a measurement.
{"formula": "VMoTe4", "space_group": "Cm", "property": "magnetic ground state among collinear orders", "method": {"name": "r²SCAN+rVV10", "program": "dft", "known_error": "On metals of V to Ni other than oxides and halides in our tests, it told rightly whether a magnet has a net moment or is an antiferromagnet in 82 of 96, made strong magnets' net moments 14% too large on average, and gave moments to 13 of 22 that have no magnetic order. Its competing phases and elements may have used any of our builds. Put on one zero, their energies agreed within 0.13 meV per atom in nine of ten, but about one magnetic run in fifty ended in another state."}, "notes": ["The moments are spins alone, and a site's is that within a sphere whose radius is about 0.4 of its atom's shortest bond.", "A label such as Te1 counts that element's sites, in the structure's order.", "The values with spin–orbit coupling rest on a further run, with no atom moved and the spins started along c. All the others leave it out.", "Plain r²SCAN's moments in the antiferromagnetic metals that we tested were about right where the measured ones are large, but 1 to 2 μB too high where those are about 2 μB or less. Plain r²SCAN also gives moments, small or large, to many metals that have no magnetic order."], "caution": "Some of these results are doubtful; see the notes after them.", "structure": {"cell": {"a": 14.279, "b": 3.498, "c": 6.411, "beta": 110.91}, "sites": [["V", "2a", 0, 0, 0], ["Mo", "2a", 0.4864, 0, 0.6254], ["Te", "2a", 0.0963, 0, 0.465], ["Te", "2a", 0.3925, 0, 0.1564], ["Te", "2a", 0.6424, 0, 0.0126], ["Te", "2a", 0.8423, 0, 0.6199]], "relaxed_in": "r²SCAN+rVV10", "starting_structure": "a calculated one from the Alexandria database"}, "values": {"magnetic_order": "antiferromagnetic", "kind_of_order_is_decided_in_this_method": true, "net_moment_μB_per_formula_unit": 0.0, "site_moments_μB": {"V": [0.71, -0.71], "Mo": [0.18, -0.18], "Te1": [0.03, -0.03], "Te2": [0.04, -0.04], "Te3": [0.05, -0.05]}, "with_spin_orbit": {"sizes_of_spin_moments_μB": {"V": 0.71, "Mo": 0.19}}, "without_it_on_the_same_k_points": {"sizes_of_spin_moments_μB": {"V": 0.7, "Mo": 0.19}}, "list_of_orders": [{"order": "spins opposed in none of the V–V pairs at 3.49 Å, all at 6.41 Å and half at 7.37 Å", "energy_meV_per_magnetic_atom": -9.9}, {"order": "the ground state's order (spins opposed in none of the V–V pairs at 3.49 Å, all at 6.41 Å and all at 7.37 Å)", "energy_meV_per_magnetic_atom": -9.3}, {"order": "spins opposed in none of the V–V pairs at 3.49 Å, all at 6.41 Å and none at 7.37 Å", "energy_meV_per_magnetic_atom": -6.4}, {"order": "spins opposed in none of the V–V pairs at 3.49 Å, none at 6.41 Å and all at 7.37 Å", "energy_meV_per_magnetic_atom": -2.3}, {"order": "parallel spins (0.5 μB on V)", "energy_meV_per_magnetic_atom": 0}]}, "ground_state": {"method": "r²SCAN+rVV10", "program": "dft", "energy_above_hull_meV_per_atom": 93}, "notes_on_the_results": {"notes": ["By their coarse meshes of k-points, the list's energies can be several meV off.", "Another structure of this formula, one from OQMD in space group P-6m2, lies 23 meV per atom below the crystal.", "Spins are parallel out to 3.50 Å, and opposed in all of the V–V pairs at 6.41 Å and in none at 7.00 Å.", "This is the lowest state found from ten collinear starts. The list's distances and energies, per V, are from rougher runs with fewer k-points, on the structure relaxed from parallel spins. With the two compared states relaxed and with the full k-points, this state lies 10.6 meV per V below parallel spins. The order that is lowest in the list ends 1.7 meV per V above this one. The list leaves out further states, from +2.6 up."]}}